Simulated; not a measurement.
{"formula": "Th2Au", "space_group": "I4/mcm", "property": "plasma frequency and Fermi velocity", "method": {"name": "r²SCAN", "program": "The DFT code and BoltzTraP2 26.3.1", "known_error": "In our tests on 28 metals, its plasma frequencies missed the measured ones by 13% in the median and were mostly too high, most of all in the magnets Fe and FeSn, at 1.7 and 2.6 times the measured."}, "notes": ["BoltzTraP2 interpolated the bands from 15376 irreducible k-points. The sums over the Fermi surface are at 300 K, without spin–orbit coupling. The plasma frequency is Drude's, unscreened. All electrons are taken to have one mean free path λ, which isn't calculated. Correlations that make electrons heavier are left out."], "structure": {"cell": {"a": 7.461, "c": 6.03}, "sites": [["Th", "8h", 0.1573, 0.6573, 0], ["Au", "4a", 0, 0, 0.25]], "relaxed_in": "r²SCAN", "starting_structure": "a measured one from the Crystallography Open Database"}, "values": {"plasma_frequency_eV": 3.9, "rms_fermi_velocity_1e5_m_per_s": 3.75, "resistivity_times_mean_free_path_1e-16_ohm_m2": 13.3, "lowest_plasma_frequency_eV": 3.63, "highest_plasma_frequency_eV": 4.38, "resistivity_times_mean_free_path_along_best_axis_1e-16_ohm_m2": 11.3, "resistivity_times_mean_free_path_along_worst_axis_1e-16_ohm_m2": 14.7}, "ground_state": {"method": "r²SCAN", "program": "dft", "energy_above_hull_meV_per_atom": 0, "magnetic_order": "none"}, "notes_on_the_results": {"notes": ["The plasma frequency is 3.63 eV in the ab plane and 4.38 along c, with a root mean square of 3.90. On their own k-mesh, these sums have 1.16 states per eV and atom at the Fermi level.", "The resistivity times λ is 14.7 × 10⁻¹⁶ Ω m² in the ab plane and 11.3 along c, with a harmonic mean of 13.3."]}, "run_times": {"this_property": ["r²SCAN single point with band energies, 2 runs (6 atoms, 256 k-points): 15 s (bands at 59 k-points) and 19 s (bands at 126 k-points) on 4 vCPUs (AMD EPYC).", "r²SCAN single point with band energies, 19 runs (6 atoms, 256 k-points): from 9 s (bands at 320 k-points) to 52 s (bands at 2,196 k-points) on 16 vCPUs, summing to 8.3 min.", "BoltzTraP2, band interpolation and Boltzmann transport, 5 runs (6 atoms, 7 bands): from 3 s (59 irreducible k-points) to 30 s (1,992 irreducible k-points) on 4 vCPUs (AMD EPYC), summing to 49 s.", "BoltzTraP2, band interpolation and Boltzmann transport, 2 runs (6 atoms, 7 bands): 2.4 min (5,566 irreducible k-points) and 32 min (15,376 irreducible k-points) on 32 vCPUs (Intel Xeon).", "Together these used 20 vCPU-hours."]}}